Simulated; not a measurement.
{"formula": "LaAsO4", "space_group": "I4_1/a", "property": "point defect", "of": {"defect": "N on O's site"}, "method": {"name": "HSE06 supercell at one k-point, with the atoms held where r²SCAN left them after a search in PBEsol, and corrected for its size", "program": "VASP 6.6.1, with our DFT code for the band gap and the permittivities, and pydefect 0.10.1 for the correction"}, "notes": ["Charges from +3 to −1 were calculated, in a supercell of 60 atoms whose images lie 10.1 Å apart. There, at one mean-value k-point, away from Γ, VASP relaxed 18 defect structures with PBEsol, and then, with r²SCAN, the best at each charge that the defect held. A relaxation stops, often at its first step in the second functional, once it is predicted to gain under 4 meV more in the first or 8 meV in the second, and that gain is counted. One that runs out of steps may have up to 50 meV left. The size correction (after Kumagai and Oba) uses a static permittivity of 12.6 to 15.5 by axis.", "The remaining notes are on the crystal's structure and ground state.", "A real form can lie above another if it is made at high pressure or temperature. DFT can also misrank two forms, as r²SCAN puts rutile above anatase, and hcp Co above bcc.", "The gap in r²SCAN is typically 20 to 30% too narrow, by our tests."], "caution": "Some of these results are doubtful; see the notes after them.", "values": {"host_band_gap_eV": 6.28, "stable_charges": null, "transition_levels": [{"charges": "+3/+2", "above_valence_band_eV": 1.31, "below_conduction_band_eV": 4.96}, {"charges": "+2/0", "above_valence_band_eV": null, "below_conduction_band_eV": null}, {"charges": "0/-1", "above_valence_band_eV": 2.79, "below_conduction_band_eV": 3.48}]}, "structure": {"origin_choice": 2, "cell": {"a": 5.189, "c": 11.881}, "sites": [["La", "4a", 0, 0.25, 0.125], ["As", "4b", 0, 0.25, 0.625], ["O", "16f", 0.129, 0.0061, 0.7014]], "relaxed_in": "r²SCAN", "starting_structure": "a calculated one from the Materials Project"}, "ground_state": {"method": "r²SCAN", "program": "our DFT code", "energy_above_hull_meV_per_atom": 8, "magnetic_order": "none"}, "notes_on_the_results": {"notes": ["VASP then ran HSE06 on five of the defect's structures and on the perfect cell, with the atoms held. Those are the states that were stable in r²SCAN or might become so, and the hybrid hasn't tested any other charge. The valence-band top is the perfect cell's highest level, moved by r²SCAN's step from its k-point to the true top, and the gap of 6.3 eV is HSE06's by our DFT code.", "The study in r²SCAN has these doubts. The closed shell at a charge of +1 came out unstable beside a stable open one, from whose structure it wasn't started. So a lower form or spin of it may have been missed, and its energy and levels aren't settled. The hybrid ran only on its structures, so a level beside a charge of +1 isn't settled here either.", "As the Fermi level rises through the gap, the defect's charge seems to go from +3 to +2, then 0, then −1. (+3/+2) lies 1.31 eV above the valence-band top and 4.96 eV below the conduction-band bottom. (+2/0) isn't settled, and came out 2.18 eV above the valence-band top and 4.09 eV below the conduction-band bottom. It takes more than one electron at once (negative U), and there the charge +1 lies 0.19 eV higher. (0/−1) lies 2.79 eV above the valence-band top and 3.48 eV below the conduction-band bottom.", "Counting from the valence-band top, the study from r²SCAN's energies, in the same gap, has (+3/+2) at 1.26 eV; (+2/0) at 2.02 eV; (0/−1) at 2.77 eV. Not all of that study's levels are settled.", "At a charge of −1, it has 1 As at 1.71 Å and 2 La at 2.41 Å, where O had 1 As at 1.70 Å and 2 La at 2.51 to 2.54 Å. At a charge of 0, with one unpaired electron and 81% of the atoms' spin on one N, it has 1 As at 1.78 Å and 2 La at 2.57 Å, where O had 1 As at 1.70 Å and 2 La at 2.51 to 2.54 Å. At a charge of +2, with one unpaired electron and 92% of the atoms' spin on one N and one O, it has 1 O at 1.35 Å, 1 As at 1.86 Å and 1 La at 2.56 Å, where O had 1 As at 1.70 Å and 2 La at 2.51 to 2.54 Å (of which 1 La is now 3.14 Å away), and lies 0.6 Å off the site, and one As atom has moved 0.9 Å away from the defect's site. At a charge of +3, it has 1 O at 1.24 Å, where O had 1 As at 1.70 Å and 2 La at 2.51 to 2.54 Å (of which 2 La are now 2.76 to 3.31 Å away and 1 As is now 2.03 Å away), and lies 0.8 Å off the site, and one O atom has moved 1.0 Å towards the defect's site.", "At a charge of +3, HSE06 leaves a force of 1.4 eV/Å, net of any in the perfect cell, on an atom, so that state might gain up to some tenths of an eV by relaxing.", "Much of the conduction-band bottom lies on La, whose 4f levels r²SCAN misplaces, so the defect's levels are less sure than usual.", "No charge more positive than +3 was calculated, though it may reach one, so a level may be missing. Only the nearest neighbours are listed, so longer bonds may be left out.", "HSE06 often makes so wide a gap too narrow, by a few tenths of an eV or, in the widest, by over 2 eV, so levels may lie further from one edge or both than is given, and one just inside the true gap may be missed.", "The remaining notes are on the crystal's structure and ground state.", "The crystal lies 8 meV per atom above another structure of this formula, one from the Materials Project in space group P2_1/c."], "on_the_method": {"known_error": "Only two deep acceptors' levels were checked, which were 0.06 and 0.13 eV deeper than measured."}}, "run_times": {"this_property": ["Our DFT code, r²SCAN single point (12 atoms, 75 k-points): 8 s on 4 vCPUs (Intel Xeon).", "Our DFT code, HSE06 single point with band energies (12 atoms, 32 k-points, bands at 4 k-points): 36 s on 16 vCPUs (Intel Xeon).", "Our DFT code, r²SCAN single point with band energies (12 atoms, 128 k-points, bands at 4 k-points): 7 s on 4 vCPUs (Intel Xeon).", "Our DFT code, r²SCAN DFPT Γ-point phonons, permittivity and Born charges with their ground state (12 atoms, 75 k-points, further k-points of its own for the field's response): 13 s on 16 vCPUs (AMD EPYC).", "pydefect, finite-size charge corrections, 24 runs: 2 to 3 s each on 4 vCPUs (AMD EPYC), summing to 57 s.", "Its runs, timed or not, include those on the perfect crystal, and the semilocal search for the defect's structures."]}}